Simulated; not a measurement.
{"formula": "Ag3Bi3MnSe8", "space_group": "R-3m", "property": "plasma frequency and Fermi velocity", "method": {"name": "r²SCAN+rVV10", "program": "The DFT code and BoltzTraP2 26.3.1", "known_error": "In our tests on 28 metals, its plasma frequencies missed the measured ones by 13% in the median and were mostly too high, most of all in the magnets Fe and FeSn, at 1.7 and 2.6 times the measured."}, "notes": ["BoltzTraP2 interpolated the bands from 417 irreducible k-points. The sums over the Fermi surface are at 300 K, without spin–orbit coupling. The plasma frequency is Drude's, unscreened. All electrons are taken to have one mean free path λ, which isn't calculated. Correlations that make electrons heavier are left out.", "These are the figures of the magnetic order that is given, and can change much with that order.", "The remaining notes are on the crystal's structure and ground state.", "Without a U, r²SCAN+rVV10 can turn an insulating sulfide or selenide with moments into a metal, as r²SCAN did GaV₄S₈ in our tests, though most such metals had no gap in HSE06 either.", "r²SCAN+rVV10 can give a metal moments that are too large, or that the real one lacks, and can choose the wrong order."], "values": {"plasma_frequency_eV": 1.98, "rms_fermi_velocity_1e5_m_per_s": 3.3, "resistivity_times_mean_free_path_1e-16_ohm_m2": 45.4, "lowest_plasma_frequency_eV": 1.84, "highest_plasma_frequency_eV": 2.04, "resistivity_times_mean_free_path_along_best_axis_1e-16_ohm_m2": 43.1, "resistivity_times_mean_free_path_along_worst_axis_1e-16_ohm_m2": 50.6, "spin_polarisation_of_current_percent": 49}, "structure": {"cell": {"a": 8.136, "c": 19.504}, "sites": [["Ag", "9d", 0.5, 0, 0.5], ["Bi", "9e", 0.5, 0, 0], ["Mn", "3a", 0, 0, 0], ["Se", "6c", 0, 0, 0.2449], ["Se", "18h", 0.1486, 0.8514, 0.0799]], "relaxed_in": "r²SCAN+rVV10", "starting_structure": "a calculated one from the Alexandria database"}, "ground_state": {"method": "r²SCAN+rVV10", "program": "dft", "energy_above_hull_meV_per_atom": 45, "magnetic_order": "ferromagnetic"}, "notes_on_the_results": {"notes": ["The plasma frequency is 2.04 eV in the ab plane and 1.84 along c, with a root mean square of 1.98.", "The resistivity times λ is 43.1 × 10⁻¹⁶ Ω m² in the ab plane and 50.6 along c, with a harmonic mean of 45.4.", "The mean plasma frequency is 1.70 eV for the majority spin and 1.00 eV for the minority spin, which add in squares. In these sums the two spins have 0.26 and 0.08 states per eV and atom, with root-mean-square velocities of 3.27 and 3.42 × 10⁵ m/s. With one relaxation time, the current's spin polarisation is 49%, in favour of the majority spin.", "The remaining notes are on the crystal's structure and ground state.", "The ground state's Fermi level lies about 0.5 eV below a gap of about 0.4 eV, with 2 holes between them for every 15 atoms."]}, "run_times": {"this_property": ["r²SCAN+rVV10 single point with band energies, 7 runs (15 atoms, 6×6×6 k-mesh, spin-polarised): from 26 s (bands at 32 k-points) to 91 s (bands at 417 k-points) on 16 vCPUs (AMD EPYC), summing to 7.9 min.", "BoltzTraP2, band interpolation and Boltzmann transport, 4 runs (15 atoms, 13 bands): from 3 s (32 irreducible k-points) to 7 s (417 irreducible k-points) on 4 vCPUs (AMD EPYC), summing to 20 s.", "Together these used 2.1 vCPU-hours."]}}